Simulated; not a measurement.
{"material": "amorphous In₅₈Ge₂₃Mg₁₉ oxide", "nominal_atomic_percent": {"Ge": 9.13, "In": 23.02, "Mg": 7.54, "O": 60.32}, "how_its_cells_were_made": "The learned potential PET-MAD-S 1.6 cooled 6 melts of about 99 atoms (starting temperature 3500 to 3800 K) at 77 to 84 K/ps, with its pressure corrected to DFT's, to 45% of their starting temperature, and then to 300 K in a few ps. VASP, in r²SCAN+rVV10 without spin, then relaxed each glass's atoms and volume at 0 K. Springs kept the hot anions from pairing. So fast a quench leaves more disorder than a real glass has, and the composition may really crystallise or unmix.", "cell": "Number 3 of 6. One cell's values scatter about the glass's.", "atoms_in_the_cell": {"Ge": 9, "In": 22, "Mg": 7, "O": 58}, "structure": {"method": "A learned potential's quench, last relaxed in r²SCAN+rVV10 by our DFT code.", "cubic_cell_side_angstrom": 10.656, "positions_angstrom": {"Ge": [[9.07, 4.83, 3.7], [7.42, 8.17, 1.74], [7.58, 7.66, 8.01], [2.72, 0.33, 5.42], [9.93, 2.7, 7.77], [9.76, 0.93, 1.47], [7.66, 9.42, 4.66], [7.02, 1.55, 6.47], [5.68, 3.5, 9.14]], "In": [[10.54, 7.09, 1.69], [4.36, 3.64, 5.86], [0.85, 5.32, 6.08], [2.66, 6.52, 10.65], [1.9, 8.71, 7.69], [6.23, 0.69, 0.95], [6.02, 6.43, 4.48], [4.94, 8.56, 9.94], [1.11, 1.0, 9.35], [4.2, 6.3, 7.58], [3.21, 5.3, 2.97], [3.71, 2.28, 1.33], [10.36, 6.09, 9.11], [5.96, 5.68, 0.68], [2.59, 7.88, 4.56], [8.7, 3.46, 0.44], [10.62, 9.67, 4.15], [2.09, 9.64, 0.94], [4.39, 0.79, 8.68], [7.67, 5.01, 6.94], [0.73, 2.42, 3.58], [1.13, 4.02, 0.65]], "Mg": [[4.44, 9.08, 2.63], [6.55, 3.45, 3.54], [5.2, 1.02, 4.19], [9.38, 10.19, 7.32], [9.89, 9.08, 9.97], [2.48, 3.59, 8.47], [5.01, 9.26, 6.39]], "O": [[5.0, 5.15, 9.19], [9.94, 5.14, 0.33], [5.96, 0.37, 7.18], [8.22, 1.28, 0.77], [7.68, 4.84, 4.78], [1.15, 0.87, 4.81], [2.29, 3.3, 2.5], [6.52, 7.57, 0.16], [0.99, 2.32, 7.61], [6.21, 2.62, 5.34], [1.46, 9.26, 5.59], [3.5, 0.24, 1.84], [2.27, 2.51, 10.3], [8.44, 8.89, 3.19], [0.7, 7.74, 10.39], [9.72, 6.38, 3.42], [3.63, 8.2, 0.95], [1.6, 5.04, 9.48], [4.92, 4.53, 3.92], [9.88, 0.71, 3.17], [10.51, 2.55, 1.52], [6.24, 9.52, 2.02], [2.77, 4.72, 6.84], [5.6, 5.38, 6.37], [9.15, 9.48, 5.6], [7.09, 0.43, 4.83], [5.57, 2.0, 2.48], [8.95, 8.24, 0.84], [6.88, 6.6, 2.48], [2.75, 10.36, 9.67], [9.78, 4.39, 7.29], [3.28, 7.58, 8.99], [3.59, 1.87, 5.06], [5.83, 8.02, 8.01], [4.22, 7.23, 3.45], [8.2, 6.18, 8.84], [7.91, 7.04, 6.41], [8.48, 9.04, 8.58], [6.22, 8.5, 4.99], [0.59, 6.94, 7.4], [5.74, 10.39, 9.87], [1.86, 5.96, 4.45], [4.31, 2.82, 7.98], [8.23, 3.82, 2.5], [0.12, 10.6, 0.43], [8.84, 1.5, 6.9], [6.87, 4.04, 10.48], [10.39, 3.93, 4.58], [5.1, 2.21, 10.31], [3.56, 7.86, 6.41], [1.14, 8.69, 2.7], [3.2, 10.54, 7.09], [3.96, 10.01, 4.51], [4.04, 5.02, 1.03], [6.99, 3.11, 7.89], [1.58, 5.84, 1.66], [0.31, 9.99, 8.39], [9.8, 2.42, 9.49]]}}, "density": {"method": "The volume that VASP's r²SCAN+rVV10 gave after the learned potential's quench.", "known_error": "It was 4% from the measured density (root mean square) in 45 oxide glasses and dense films.", "g_per_cm3": 5.87}, "thermal_conductivity": {"method": "Calculated by the harmonic theory of Allen and Feldman, in r²SCAN+rVV10 without spin, by our plane-wave PAW DFT code. That relaxed the cell's atoms again at its volume, to 0.003 eV/Å, and found its force constants by perturbation theory, at 500 eV and Γ. They were interpolated to 4×4×4 wavevectors, with the long-ranged forces of the Born charges. A mode's diffusivity sums its couplings to the others by the heat flux, and we gave that sum's delta function a Gaussian's standard deviation of 1.1 meV, which is four spacings of the lower half of the modes. The modes have Bose–Einstein statistics, and the structure is frozen at every temperature. Anharmonicity, the long free paths of sound waves, any electrons' heat and a film's interfaces are left out.", "known_error": "It usually reads low, and it failed its check on films. For about 55 bulk oxide glasses at room temperature, it gave a median 0.8 of the measured value, and 0.65 to 1.1 for eight in ten. About a quarter of those were measured as diffusivities, which we multiplied by our own heat capacities. For 19 oxide and nitride films the median was 0.8 too, but that range was 0.5 to 1.6, and it predicted the changes between one laboratory's films no better than assuming none. In–Zn and In–Ga–Zn oxides read 0.45 to 0.75, and no oxide of Hf or Zr could be checked. Other temperatures are nearly unchecked, and the cold values can be much lower still, as Si₃N₄'s was at 100 K.", "at_300_k_w_per_m_k": 0.761, "along_x_y_and_z_at_300_k_w_per_m_k": [0.758, 0.767, 0.759], "by_temperature_w_per_m_k": {"100 K": 0.411, "150 K": 0.552, "200 K": 0.649, "250 K": 0.715, "300 K": 0.761, "400 K": 0.816, "500 K": 0.846, "600 K": 0.863}}, "dielectric_response": {"method": "Perturbation theory in r²SCAN+rVV10 by our DFT code, on a shifted 2×2×2 mesh, with the ions' part from the harmonic modes at Γ. One soft mode can dominate that part in a cell.", "known_error": "These weren't themselves checked against measurements. In 356 oxide cells both constants were a median 2% above those of a method in VASP, whose static constant erred by about 25% against measured oxides. That one was 1.6 to 1.8 times too high for five of nine films with much La or Zr, and only 0.4 to 0.6 of the four highest measured constants, those of Nb₂O₅, SrTa₂O₆, LaLuO₃ and a bismuth borate.", "electronic_dielectric_constant": 3.93, "static_dielectric_constant": 14.2, "mean_born_charges_e": {"Ge": 3.47, "In": 3.24, "Mg": 2.11, "O": -2.02}}, "run_times": ["r²SCAN+rVV10 relaxation, perturbation theory with a field and Allen–Feldman sums in our DFT code (96 atoms): 625 s on 16 vCPUs (AMD EPYC)."]}